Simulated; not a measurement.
{"formula": "Rh3Sn2Sb2", "space_group": "P2_1/c", "property": "Bader charges", "method": {"name": "r²SCAN, with Bader's analysis of the density", "program": "our DFT code", "known_error": "In our tests on over 100 crystals, our DFT code's and VASP's mean charges of an element differed by 0.01 e in the median, and by about 0.3 e at most, in perchlorates, where our DFT code's match a calculation with all the electrons."}, "notes": ["A Bader charge is not an oxidation state: in a salt it's usually smaller, and in an alloy it also counts how the atoms share the space.", "Our own script averages the atoms' charges, and gives any maximum of the density on a bond between two like atoms of a non-metal or metalloid to those atoms.", "Electrons between the atoms, as in an electride, count as an atom's unless the density has a maximum there.", "The values leave out spin–orbit coupling."], "structure": {"cell": {"a": 6.87, "b": 6.867, "c": 6.779, "beta": 113.61}, "sites": [["Rh", "2a", 0, 0, 0], ["Rh", "4e", 0.283, 0.0023, 0.787], ["Sn", "4e", 0.1232, 0.1567, 0.3908], ["Sb", "4e", 0.3674, 0.6709, 0.6611]], "relaxed_in": "r²SCAN", "starting_structure": "a calculated one from the Alexandria database"}, "values": {"mean_charges_e": {"Rh": -0.69, "Sn": 0.64, "Sb": 0.4}, "mean_basin_volumes_Å3": {"Rh": 19.3, "Sn": 20.7, "Sb": 23.6}}, "ground_state": {"method": "r²SCAN", "program": "our DFT code", "energy_above_hull_meV_per_atom": 80, "magnetic_order": "none"}, "run_times": {"this_property": ["Our DFT code, r²SCAN single point with Bader charges (14 atoms, 300 k-points): 31 s on 16 vCPUs (Intel Xeon)."]}}